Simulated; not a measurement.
{"formula": "ZrTc2", "space_group": "P6_3/mmc", "property": "electric field gradients and quadrupole couplings", "method": {"name": "r²SCAN", "program": "dft", "known_error": "In our tests on 74 crystals, 83 quadrupole couplings of various elements lay typically 10% from the measured ones, and within 25% four times in five, though small ones can be far off."}, "notes": ["The gradients are for atoms at rest. Vzz is the tensor's principal value of largest size. A coupling is the size of eQVzz/h, for the isotope's tabulated quadrupole moment Q (Stone, IAEA, INDC(NDS)-0833, 2021). A site's number counts its element's sites in the structure's order."], "caution": "Some of these results are doubtful; see the notes after them.", "values": {"sites": {"Zr": {"Vzz_1e21_V_per_m2": -0.52, "asymmetry": 0.0, "isotope": "91Zr", "quadrupole_coupling_size_MHz": 2.23, "highest_NQR_line_MHz": 0.67}, "Tc1": {"Vzz_1e21_V_per_m2": -7.86, "asymmetry": 0.0, "Vzz_axis": "along c", "isotope": "99Tc", "quadrupole_coupling_size_MHz": 24.5, "highest_NQR_line_MHz": 4.08}, "Tc2": {"Vzz_1e21_V_per_m2": 1.79, "asymmetry": 0.36, "Vzz_axis": "at right angles to c", "isotope": "99Tc", "quadrupole_coupling_size_MHz": 5.59, "highest_NQR_line_MHz": 0.922}}}, "structure": {"cell": {"a": 5.2, "c": 8.713}, "sites": [["Zr", "4f", "1/3", "2/3", 0.0622], ["Tc", "2a", 0, 0, 0], ["Tc", "6h", 0.8283, 0.6566, 0.25]], "relaxed_in": "r²SCAN", "starting_structure": "a calculated one from the Materials Project"}, "ground_state": {"method": "r²SCAN", "program": "dft", "energy_above_hull_meV_per_atom": 0, "magnetic_order": "none"}, "notes_on_the_results": {"notes": ["At Tc2, a coarser mesh of k-points changes the gradient by 17%.", "By Löwdin's projections, Tc1's d orbitals hold 6.16 electrons, and dxy + dx²−y² − (dxz + dyz)/2 − dz² is +0.02, with z along the axis of Vzz; Tc2's d orbitals hold 6.12 electrons, and dxy + dx²−y² − (dxz + dyz)/2 − dz² is −0.06, with z along the axis of Vzz. These counts move charge from anions to cations, so they compare only between sites with like neighbours, and to about 0.03 electron. A positive imbalance makes Vzz more positive, but uneven p orbitals, which aren't counted, often outweigh it.", "At Zr, a coarser mesh of k-points may change the gradient by up to a quarter, or by 0.04 × 10²¹ V/m² where it is small."]}, "run_times": {"this_property": ["r²SCAN single point with electric field gradients (12 atoms, 1,152 k-points): 12 s on 16 vCPUs (AMD EPYC).", "r²SCAN single point with electric field gradients (12 atoms, 600 k-points): 16 s on 4 vCPUs (AMD EPYC).", "r²SCAN single point (12 atoms, 600 k-points): 27 s on 4 vCPUs (AMD EPYC).", "Together these used 6.1 vCPU-minutes."]}}